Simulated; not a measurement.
{"formula": "LiGaTe2", "space_group": "I-42d", "property": "Seebeck coefficient against doping and temperature", "of": {"carriers": "holes"}, "method": {"name": "Boltzmann equation at a constant relaxation time, on r²SCAN's bands with spin–orbit coupling and without rVV10", "program": "The DFT code and BoltzTraP2 26.3.1", "known_error": "In our only tests with gaps over 1 eV in r²SCAN, on three oxides and TiCoSb, whose gaps reach 2.2 eV, it fell short of all 14 measured coefficients, typically by a third."}, "notes": ["BoltzTraP2 interpolated the bands from 218 k-points that symmetry leaves distinct, and misses further points near the edges by about 2 meV.", "Each mass is that of one parabolic band with as many holes and the same conductivity or Seebeck coefficient.", "The values without an axis are for grains of all orientations side by side.", "While one sign of carrier conducts, the coefficient depends on how the relaxation time changes with energy, and not on its length. The second set of values has scattering in proportion to the density of states, which in doped crystals missed measurements by more, nearly always falling short, and sometimes had the wrong sign.", "Doping only moves the Fermi level in the static crystal's bands, which is crude at 10²¹ per cm³. Phonon drag and polarons are left out, and whether the crystal can be so doped or so heated isn't calculated.", "The remaining notes are on the crystal's structure and ground state.", "The gap in r²SCAN+rVV10 is typically 20 to 30% too narrow, by our tests.", "With spin–orbit coupling a gap in r²SCAN+rVV10 is usually too narrow, so it needn't be nearer the real one than the gap without."], "caution": "Some of these results are doubtful; see the notes after them.", "values": {"net_doping_per_cm3": [1e+18, 1e+19, 1e+20, 1e+21], "seebeck_coefficient_microvolt_per_K": {"300 K": [405, 223, 110, 41], "600 K": [554, 361, 197, 78], "900 K": [639, 442, 258, 108]}, "seebeck_coefficient_with_scattering_by_density_of_states_microvolt_per_K": {"300 K": [319, 136, 36, 12], "600 K": [438, 245, 94, 24], "900 K": [518, 322, 148, 37]}, "seebeck_coefficient_by_axis_microvolt_per_K": {"a": {"300 K": [418, 236, 116, 40], "600 K": [566, 372, 202, 76], "900 K": [644, 447, 260, 104]}, "c": {"300 K": [388, 206, 98, 44], "600 K": [536, 344, 186, 83], "900 K": [629, 433, 253, 114]}}, "conductivity_over_relaxation_time_1e18_per_ohm_m_s": {"300 K": [0.053, 0.5, 4.0, 33], "600 K": [0.042, 0.42, 3.8, 31], "900 K": [0.037, 0.37, 3.5, 29]}, "conductivity_over_relaxation_time_by_axis_1e18_per_ohm_m_s": {"a": {"300 K": [0.044, 0.43, 3.8, 33], "600 K": [0.039, 0.39, 3.7, 31], "900 K": [0.035, 0.35, 3.4, 28]}, "c": {"300 K": [0.071, 0.64, 4.3, 33], "600 K": [0.048, 0.47, 4.0, 32], "900 K": [0.039, 0.39, 3.6, 29]}}, "undoped_seebeck_coefficient_microvolt_per_K": {"900 K": 178}, "undoped_seebeck_coefficient_with_scattering_by_density_of_states_microvolt_per_K": {"900 K": 786}, "undoped_seebeck_coefficient_by_axis_microvolt_per_K": {"a": {"900 K": 98}, "c": {"900 K": 350}}, "undoped_conductivity_over_relaxation_time_1e18_per_ohm_m_s": {"900 K": 9.1e-05}, "undoped_conductivity_over_relaxation_time_by_axis_1e18_per_ohm_m_s": {"a": {"900 K": 9.3e-05}, "c": {"900 K": 8.7e-05}}, "undoped_carriers_of_each_sign_per_cm3": {"900 K": 1500000000000000.0}, "fermi_level_below_the_valence_band_top_eV": {"300 K": [-0.05, 0.01, 0.12, 0.34], "600 K": [-0.18, -0.06, 0.08, 0.32], "900 K": [-0.35, -0.17, 0.03, 0.3]}, "conductivity_mass_in_electron_masses": {"300 K": [0.53, 0.57, 0.7, 0.86], "600 K": [0.67, 0.68, 0.74, 0.9], "900 K": [0.77, 0.77, 0.81, 0.99]}, "seebeck_mass_in_electron_masses": {"300 K": [0.5, 0.54, 0.87, 1.4], "600 K": [0.8, 0.83, 1.0, 1.4], "900 K": [1.0, 1.0, 1.1, 1.3]}, "highest_power_factor_over_relaxation_time_1e10_W_per_m_K2_s": {"300 K": 6.4, "600 K": 21, "900 K": 35}, "doping_at_that_power_factor_per_cm3": {"300 K": 4e+20, "600 K": 5e+20, "900 K": 6e+20}, "seebeck_coefficient_at_that_power_factor_microvolt_per_K": {"300 K": 66, "600 K": 108, "900 K": 137}, "with_a_coefficient_of_at_least_100_microvolt_per_K": {"highest_power_factor_over_relaxation_time_1e10_W_per_m_K2_s": {"300 K": 5.3}, "doping_at_that_power_factor_per_cm3": {"300 K": 1e+20}, "seebeck_coefficient_at_that_power_factor_microvolt_per_K": {"300 K": 100}}, "gap_of_these_bands_eV": 1.83}, "structure": {"cell": {"a": 6.335, "c": 11.754}, "sites": [["Li", "4a", 0, 0, 0], ["Ga", "4b", 0, 0, 0.5], ["Te", "8d", 0.2654, 0.25, 0.125]], "relaxed_in": "r²SCAN+rVV10", "starting_structure": "a calculated one from the Materials Project"}, "ground_state": {"method": "r²SCAN+rVV10", "program": "dft", "energy_above_hull_meV_per_atom": 0, "magnetic_order": "none"}, "notes_on_the_results": {"notes": ["The bands have a gap of 1.83 eV, against a gap of 2.05 eV without spin–orbit coupling.", "Within 0.3 eV of their top, the valence bands have maxima at Γ (one valley) and at Γ (one valley, 0.14 eV lower).", "The undoped values hang on the gap, and the coefficient above all on the assumption that electrons and holes have the same relaxation time. At 900 K they hold only for a perfect crystal, since a real one's defects can outnumber so few carriers. At 900 K the coefficient can be tens of μV/K off, since the sums count no state over 18 kT from the Fermi level. At 300 and 600 K the gap is too wide for the sums to give them.", "The highest power factor is sought among the dopings of 10¹⁷ to 10²¹ per cm³ that give the coefficient the carriers' own sign, and leave the Fermi level within 0.5 eV of the gap. At 300 K its coefficient is under 100 μV/K in size, so the carriers' own conduction of heat would leave a poor thermoelectric."]}, "run_times": {"this_property": ["r²SCAN single point, 2 runs (8 atoms): 9 s (36 k-points) and 10 s (200 k-points) on 4 vCPUs.", "r²SCAN single point with band energies, 2 runs (8 atoms, 36 k-points): 10 s (bands at 24 k-points) and 13 s (bands at 49 k-points) on 4 vCPUs.", "r²SCAN+SOC single point with band energies, 3 runs (8 atoms, 36 k-points): from 19 s (bands at 27 k-points) to 29 s (bands at 126 k-points) on 16 vCPUs, summing to 67 s.", "BoltzTraP2, band interpolation and Boltzmann transport (8 atoms, 16 bands, 218 irreducible k-points): 6 s on 4 vCPUs (AMD EPYC).", "BoltzTraP2, band interpolation and search for valleys (8 atoms, 16 bands, 218 irreducible k-points): 2 s on 4 vCPUs (Intel Xeon).", "Together these used 21 vCPU-minutes."]}}